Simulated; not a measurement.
{"formula": "BaTiO3", "space_group": "Pm-3m", "property": "relaxed structure and ground state", "method": {"name": "r²SCAN", "program": "dft", "in_general": "The crystal is relaxed with density functional theory in a plane-wave PAW code, using r²SCAN, a meta-GGA functional, with spin. DFT starts from a learned potential's guess (PET-MAD or PET-OMat) where that lies near the starting structure, and from the starting structure too where the guess goes far. A few collinear magnetic orders are tried wherever a moment survives, and the relaxation keeps the starting symmetry unless such an order lowers it. All this is at 0 K, for perfectly ordered crystals, without zero-point energy, spin–orbit coupling, a Hubbard U or long-range dispersion forces."}, "values": {"volume_Å3_per_atom": 12.74, "density_g_per_cm3": 6.08, "formation_energy_eV_per_atom": -3.4, "cohesive_energy_eV_per_atom": 6.45, "band_gap_eV": 2.17, "least_direct_gap_eV": 2.28, "magnetic_order": "none"}, "structure": {"cell": {"a": 3.994}, "sites": [["Ba", "1a", 0, 0, 0], ["Ti", "1b", 0.5, 0.5, 0.5], ["O", "3c", 0, 0.5, 0.5]], "relaxed_in": "r²SCAN", "starting_structure": "a calculated one from the Materials Project", "before_relaxation": {"space_group": "Pm-3m", "cell": {"a": 3.993}, "sites": [["Ba", "1a", 0, 0, 0], ["Ti", "1b", 0.5, 0.5, 0.5], ["O", "3c", 0, 0.5, 0.5]]}}, "measured": ["Measured at 298 K, in space group P4mm: a = 3.990 Å and c = 4.023 Å (Aimi et al., Journal of the Ceramic Society of Japan, 2020; COD 1559964). The relaxed volume is 0.5% smaller. The relaxed crystal is more symmetric than the measured one: its cell's shape differs by strains of up to 0.6%, and its atoms are displaced by up to 0.11 Å."], "notes_on_the_results": {"notes": ["Relaxed BaTiO₃: space group Pm-3m, 5 atoms in the primitive cell, 12.74 Å³ per atom, 6.08 g/cm³", "Neighbours: Ba has 12 O at 2.82 Å [BaO₁₂ cuboctahedron]. Ti has 6 O at 2.00 Å [TiO₆ octahedron]. O has 2 Ti at 2.00 Å (180° apart) and 4 Ba at 2.82 Å. The shortest Ba–Ti distance is 3.46 Å, Ba–Ba 3.99 Å and Ti–Ti 3.99 Å.", "Formation energy: −3.400 eV per atom, from bcc Ba (space group Im-3m), ω-Ti (space group P6/mmm, lower in r²SCAN than its usual form) and O₂ molecules.", "Magnetism: no moments survive from a start with parallel spins.", "Band gap (r²SCAN): 2.17 eV, indirect, from R to Γ. The least direct gap is 2.28 eV, at Γ."]}, "run_times": {"this_calculation": ["The learned potential PET-MAD, first guess at the structure, which DFT may not use (5 atoms): 10 s on 4 vCPUs (AMD EPYC).", "r²SCAN single point, 2 runs (5 atoms): 2 s (128 k-points, spin-polarised) and 3 s (686 k-points) on 4 vCPUs (AMD EPYC).", "r²SCAN relaxation (5 atoms, 128 k-points, 3 steps): 2 s on 4 vCPUs (AMD EPYC).", "r²SCAN single point with band energies, 2 runs (5 atoms, 128 k-points): 1 s (bands at 44 k-points) and 2 s (bands at 4 k-points) on 4 vCPUs.", "Together these used 80 vCPU-seconds."]}}